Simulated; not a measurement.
{"formula": "Sr2AlNbO6", "space_group": "Fm-3m", "property": "the electronic and static permittivities, Born charges and optical vibrations at Γ", "method": {"name": "a repeat of the dielectric response, starting from the crystal as relaxed in r²SCAN", "program": "VASP 6.6.1", "run_in": "r²SCAN", "the_first_calculation_was_run_in": "r²SCAN", "as_run": ["VASP calculated the response to a field from finite fields, and the vibrations at Γ from displacements in r²SCAN, for the crystal as our DFT code relaxed it."], "by_quantity": ["birefringence: r²SCAN, of the electrons alone, at long wavelengths; in size", "refractive index: r²SCAN, of the electrons alone, at long wavelengths"], "the_first_calculation_in_general": "Perturbation theory gives the electronic permittivity and, except in most magnets, the Born charges. Where it can't take the ground state's functional, another stands in. Harmonic vibrations give the ions' part. Against measurements, r²SCAN's electronic permittivity was typically 5% off (HSE06's 2%), at worst 31% high or 66% low, and the top frequency 3%. Across 120 crystals, r²SCAN's static permittivity was typically 4% off below 20, and 21% above. Our DFT code gives the electrons' response and force constants. A repeat uses VASP. Our own scripts take slopes where runs give only forces or Berry phases, impose symmetry and sum rules, find the modes, and apply Gonze and Lee's formulas.", "caveats": ["VASP's response to a field is on a fixed k-mesh, and unlike our DFT code's has no test of its own error."]}, "notes": ["VASP calculated the response to a field from finite fields, and the vibrations at Γ from displacements in r²SCAN, for the crystal as our DFT code relaxed it.", "VASP's response to a field is on a fixed k-mesh, and unlike our DFT code's has no test of its own error. We set its finite fields up to 2.5 times as strong as those from which VASP warns of tunnelling."], "values": {"electronic_permittivity": 4.22, "static_permittivity": 25.6, "refractive_index": 2.055, "birefringence": 0, "lowest_optical_vibration_at_Γ_in_cm⁻¹": 44, "highest_vibration_at_Γ_without_the_longitudinal_shift_in_cm⁻¹": 848, "highest_vibration_at_Γ_with_the_longitudinal_shift_in_cm⁻¹": 848}, "structure": {"cell": {"a": 7.788}, "sites": [["Sr", "8c", 0.25, 0.25, 0.25], ["Al", "4a", 0, 0, 0], ["Nb", "4b", 0.5, 0.5, 0.5], ["O", "24e", 0.2455, 0, 0]], "relaxed_in": "r²SCAN", "starting_structure": "a calculated one from the Materials Cloud three-dimensional crystals database, as copied in the data set Massive Atomic Diversity"}, "notes_on_the_results": {"notes": ["Electronic permittivity ε∞, with the ions held: 4.22. Well below the gap and above the vibrations, the mean gives a refractive index of 2.055.", "Born charges in e, as means over directions: Sr +2.55, Al +4.07, Nb +6.20, O −2.56 (principal values −3.84, −1.92 and −1.92).", "Static permittivity, with the ions free and the cell held: 25.6. Of the 21.3 that the ions add to the mean, 10.1 comes from the vibration at 151 cm⁻¹ (kinetic energy 54% Sr, 30% O and 13% Nb) and 9.45 from that at 307 cm⁻¹ (47% O and 45% Nb). The polar vibrations' mean frequency, weighted by what each adds and taken over inverse squares, is 196 cm⁻¹.", "Optical vibrations at Γ, without the longitudinal shift, in cm⁻¹: 44 (×3), 141 (×3), 151* (×3), 285 (×3), 307* (×3), 440* (×3), 462 (×3), 551 (×2), 637* (×3), 848. Those marked * are infrared-active. The lowest one's kinetic energy is 100% O, and the highest one's 100% O. With the field that a long polar wave brings, the polar vibrations reach 783 cm⁻¹ at most, so the highest frequency is still the 848 of one that isn't polar."]}, "run_times": {"this_calculation": ["VASP, r²SCAN finite-field permittivity and Born charges with their ground state (10 atoms, 4×4×4 k-mesh): 35 min on 16 vCPUs (AMD EPYC).", "VASP, r²SCAN forces in one displaced cell for Γ phonons, 10 runs (10 atoms, 4×4×4 k-mesh): 42 to 79 s each on 16 vCPUs, summing to 11 min.", "Together these used 12 vCPU-hours."]}}